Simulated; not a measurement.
{"formula": "Ga2AlCrO6", "space_group": "R3", "property": "refractive index and optical absorption", "method": {"name": "r²SCAN+U by independent particles, moved to HSE06's gap, without excitons, local fields, phonons or spin–orbit coupling", "program": "dft", "known_error": "We have no test on magnets, and in our tests on 54 other crystals with direct gaps over 1.2 eV, it missed the refractive index measured below the gap by 3% on average."}, "notes": ["In a magnet one shift for all transitions is crude, and those within an ion's own shell, which colour many such crystals, are missing.", "The onsets share the error of HSE06's gap. In our tests on 44 magnetic insulators of 3d metals, HSE06 missed the measured gap, mostly an edge of absorption, by 0.7 eV on average, and was usually too wide.", "The remaining notes are on the crystal's structure and ground state.", "In our tests on oxides, the gap in r²SCAN with a U missed measured ones by 0.5 eV on average, and was about as often too wide as too narrow.", "r²SCAN+U can choose the wrong magnetic order, or give one to a crystal that really has none."], "caution": "Some of these results are doubtful; see the notes after them.", "values": {"refractive_index_at_long_wavelengths": 1.94, "electronic_permittivity": 3.75, "refractive_index_at_589_nm": 1.97, "refractive_index_at_589_nm_by_polarisation": {"across c": 1.97, "along c": 1.95}, "birefringence_at_long_wavelengths": 0.021, "birefringence_at_589_nm": 0.022, "abbe_number": 47, "onset_of_direct_absorption_at_1_per_μm_eV": 5.44, "onset_above_band_gap_eV": 0.37, "onset_of_direct_absorption_at_10_per_μm_eV": 6.47, "direct_absorption_at_589_nm_per_μm": 0, "efficiency_of_an_ideal_solar_cell_0.5_μm_thick_by_direct_absorption_percent": 0.0}, "structure": {"cell": {"a": 4.935, "c": 13.35}, "sites": [["Ga", "3a", 0, 0, 0], ["Ga", "3a", 0, 0, 0.4992], ["Al", "3a", 0, 0, 0.2069], ["Cr", "3a", 0, 0, 0.7055], ["O", "9b", 0.0292, 0.3488, 0.2741], ["O", "9b", 0.0373, 0.6712, 0.7772]], "relaxed_in": "r²SCAN+U (U = 1 eV on Cr)", "starting_structure": "a calculated one from the Alexandria database"}, "ground_state": {"method": "r²SCAN+U", "program": "dft", "energy_above_hull_meV_per_atom": 20, "magnetic_order": "antiferromagnetic"}, "notes_on_the_results": {"notes": ["Every transition is moved up by 1.41 eV, which makes the least direct gap 5.28 eV, as in HSE06. The band gap in HSE06 is 5.07 eV, and without phonons nothing is absorbed between the two.", "The transition across r²SCAN+U's least direct gap is forbidden or nearly so: its Kane energy 2|p|²/m is under 0.01 eV. The first transition at that point whose mean Kane energy is 1 eV or more lies 1.59 eV higher.", "Some polarisation reaches 1 per μm at 5.41 eV, and at 5.49 eV all of them do, a spread of 0.08 eV. By axis, it is first reached at 5.45 eV across c and 5.42 eV along c.", "Up to 12 eV, the mean ε₂, smoothed, has peaks of 0.54 at 5.7 eV and 4.6 at 8.3 eV.", "The order of its spins splits polarisations that the given structure makes alike, so the spread of the onsets is unsure, and the birefringence may owe something to that order."]}, "run_times": {"this_property": ["HSE06 single point with band energies (20 atoms, 32 k-points, bands at 3 k-points, spin-polarised): 64 s on 16 vCPUs (AMD EPYC).", "r²SCAN+U single point with independent-particle optics, 2 runs (20 atoms, 256 k-points, spin-polarised): 52 s (1 k-point for the optics, 41 empty bands) and 70 min (58 empty bands) on 16 vCPUs (AMD EPYC).", "Together these used 19 vCPU-hours."]}}